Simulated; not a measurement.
{"formula": "Pb3Bi2S6", "space_group": "Cmcm", "property": "the elastic constants, and the bulk, shear and Young's moduli", "method": {"name": "small strains, starting from the crystal as relaxed in vdW-DF3-opt2", "program": "VASP 6.6.1", "run_in": "vdW-DF3-opt2", "as_run": ["VASP strained the relaxed crystal, in vdW-DF3-opt2."], "in_general": "The cell is strained slightly along each independent direction, its atoms are relaxed, and the elastic constants are read from the stresses, in the ground state's own method and magnetic order. The moduli are Hill's means for a dense polycrystal at 0 K. They say how a perfect crystal gives at first, and nothing of when it yields or breaks. Our DFT code, VASP or ABINIT gives the forces and stresses, and our own scripts fit the constants to them. Outside our DFT code they also relax the atoms, and they correct VASP's stress for its cutoff.", "caveats": ["The real crystal has Pb and Bi mixed almost equally on two sites. This is an ordered model of it, with Bi on the one that it seems to prefer."]}, "notes": ["VASP strained the relaxed crystal, in vdW-DF3-opt2."], "caution": "Some of these results are doubtful; see the notes after them.", "structure": {"cell": {"a": 4.095, "b": 13.455, "c": 20.695}, "sites": [["Pb", "4c", 0, 0.178, 0.25], ["Bi", "8f", 0, 0.0844, 0.6337], ["Pb", "8f", 0, 0.3573, 0.5457], ["S", "4a", 0, 0, 0], ["S", "4c", 0, 0.8258, 0.25], ["S", "8f", 0, 0.2749, 0.1026], ["S", "8f", 0, 0.4501, 0.6654]], "relaxed_in": "vdW-DF3-opt2", "starting_structure": "a guess, made by exchanging Pb and Bi on two sites of an entry of the Crystallography Open Database"}, "values": {"bulk_modulus_in_GPa": 54, "shear_modulus_in_GPa": 18, "Young's_modulus_in_GPa": 50}, "notes_on_the_results": {"notes": ["Elastic constants in GPa (atoms relaxed under strains of about 1%, x along a and y in the plane of a and b): C₁₁ = 95.3, C₁₂ = 42.0, C₁₃ = 32.5, C₂₂ = 73.0, C₂₃ = 39.1, C₃₃ = 92.8, C₄₄ = 5.2, C₅₅ = 19.8, C₆₆ = 39.6.", "A polycrystal, by Hill's mean: bulk modulus 54.1 GPa, shear modulus 18.4 GPa, Young's modulus 49.6 GPa, Poisson's ratio 0.35. The crystal is so anisotropic that the mean is only a rough guide, since Reuss's and Voigt's bounds put the shear modulus between 14.1 and 22.7 GPa."]}, "run_times": {"this_calculation": ["The learned potential PET-OMat, finite-difference Hessian to precondition DFT's relaxation, 7 runs (22 atoms): 13 to 14 s each on 4 vCPUs (AMD EPYC), summing to 96 s.", "VASP, vdW-DF3-opt2 relaxation in a fixed cell for the elastic constants, 7 runs (22 atoms, 90 k-points): from 11 min (3 steps) to 32 min (2 steps) on 32 vCPUs, summing to 2.4 h.", "VASP, vdW-DF3-opt2 single point for the elastic constants (22 atoms, 90 k-points): 7.3 min on 32 vCPUs (AMD EPYC).", "Together these used 81 vCPU-hours."]}}